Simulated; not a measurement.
{"material": "Pd₂Ga on α-Ga₂O₃(0001)", "family": "contacts to zinc oxide and gallium oxide", "design": {"semiconductor": "alpha-Ga2O3", "face": "(0001)", "contact": "Pd2Ga"}, "name": "Pd₂Ga on α-Ga₂O₃(0001)", "semiconductor": "alpha-Ga2O3", "semiconductor_face": "(0001)", "contact": "Pd2Ga", "contact_structure": "relaxed from COD 8102983", "contact_space_group": "Pnma", "spin": "none, so any magnetic order is left out", "terminating_element": null, "segregated_element": null, "method": "Periodic cells of alternating semiconductor and contact, each with two interfaces and its own orientation of the contact, which takes the strain. The learned potential PET-MAD chose each cell's endings and arrangement. Our DFT code then relaxed all but the semiconductor's middle in r²SCAN (PAW, 480 eV). A barrier joins r²SCAN's Fermi level to the bulk's HSE06 band edges through the electrostatic potential in that middle, with spin–orbit coupling in the valence edge. It and the interface energy are means of the cell's two interfaces. The interface energy is against the bulk semiconductor and the strained contact, whose strain energy is the learned potential's, at the chemical potentials given, which are in the middle of any range that is left free, and against the pure element for any added atoms. That with no reservoir has each cell at the potentials that favour it least, of those that the two crystals allow. A relaxation has settled once its forces are under 0.12 eV/Å and the next step promises under 0.03 eV, or once they are under 0.35 eV/Å and two steps have gained under 0.03 eV.", "check_against_measurements": {"summary": "This method failed its comparison with measurements on such contacts. Against published electron barriers of 28 contacts on ZnO and β-Ga₂O₃, it was 0.57 eV off (root mean square), and 0.28 eV too low on average. The difference between two contacts was 0.75 eV off, which is worse than the 0.25 eV of predicting none, as it makes barriers vary with the metal far more than measured ones do. Compounds and interface energies are unchecked. That comparison came before the search was made to favour stoichiometric faces, and a rerun of most of its cases was still worse than predicting none. The calculated gaps of ZnO and β-Ga₂O₃ are only 2.50 and 4.19 eV, against a measured 3.35 (as quoted in Allen's thesis, University of Canterbury, 2008) and 4.88 (as quoted by Mock et al., Physical Review B 96, 245205, 2017), so hole barriers are probably too low. So these values are this method's, and aren't known to be a real contact's.", "properties": {}}, "notes": ["with one cell, the barrier is that of the arrangement found, and another search could give a different one", "every interface is clean and at 0 K; the search lets the outer 3 to 4 Å of each crystal mix, which for a reactive metal can take up most or all of the contact, as that may be only 11 Å thick", "the search is short and can miss the lowest arrangement, and the barriers have no image lowering or band bending", "the k-mesh is shifted to leave out the zone's centre, so states at a band's very edge aren't sampled; a negative barrier means that the Fermi level lies in the band, and its size is rough", "VASP supplied the band edges' small steps from the k-mesh to the true extrema, and the spin–orbit shift", "in choosing the cells, any more or less O than a stoichiometric face has was priced at whichever end of the semiconductor's range of chemical potentials favours it least"], "electron_barrier_eV": 1.67, "hole_barrier_eV": 2.95, "hse06_band_gap_eV": 4.62, "interface_energy_J_per_m2": 1.64, "interface_energy_with_no_reservoir_J_per_m2": 1.88, "values_are": "means over the cells", "cells_without_a_result": 0, "barrier_standard_error_eV": 0.27, "barrier_standard_error_is": "from the 0.27 eV by which such a contact's cells usually scatter", "chemical_potentials_against_the_elements_eV": {"Ga": -0.98, "O": -2.8, "Pd": -0.49}, "cells": [{"contact_face": "(100)", "contact_strains_percent": [6.5, -4.1], "area_angstrom2": 64.5, "formula": "Ga84O90Pd44", "electron_barrier_eV": 1.67, "hole_barrier_eV": 2.95, "interface_energy_J_per_m2": 1.64, "k_mesh": [4, 4, 1], "largest_force_eV_per_angstrom": 0.091, "relaxation_settled": true, "thickest_mixed_layer_angstrom": 0.0, "contact_atoms": 68, "contact_atoms_over_3.6_angstrom_from_the_semiconductors": 50, "structure_from_the_learned_potential": {"lattice_angstrom": [[0.0, 8.633, 0.0], [-7.476, -4.317, 0.0], [3.159, 3.436, 38.675]], "species": ["Ga", "Ga", "Pd", "Pd", "Pd", "Pd", "Pd", "Pd", "Ga", "Pd", "Pd", "Ga", "Pd", "Pd", "Ga", "Ga", "Ga", "Ga", "Ga", "O", "O", "O", "O", "O", "O", "O", "O", "O", "Ga", "Ga", "Ga", "Ga", "Ga", "Ga", "O", "O", "O", "O", "O", "O", "O", "O", "O", "Ga", "Ga", "Ga", "Ga", "Ga", "Ga", "O", "O", "O", "O", "O", "O", "O", "O", "O", "Ga", "Ga", "Ga", "Ga", "Ga", "Ga", "O", "O", "O", "O", "O", "O", "O", "O", "O", "Ga", "Ga", "Ga", "Ga", "Ga", "Ga", "O", "O", "O", "O", "O", "O", "O", "O", "O", "Ga", "Ga", "Ga", "Ga", "Ga", "Ga", "O", "O", "O", "O", "O", "O", "O", "O", "O", "Ga", "Ga", "Ga", "Ga", "Ga", "Ga", "O", "O", "O", "O", "O", "O", "O", "O", "O", "Ga", "Ga", "Ga", "Ga", "Ga", "Ga", "O", "O", "O", "O", "O", "O", "O", "O", "O", "Ga", "Ga", "Ga", "Ga", "Ga", "Ga", "O", "O", "O", "O", "O", "O", "O", "O", "O", "Ga", "Ga", "Ga", "Ga", "Ga", "Ga", "O", "O", "O", "O", "O", "O", "O", "O", "O", "Ga", "Ga", "Ga", "Ga", "Ga", "Pd", "Pd", "Ga", "Pd", "Pd", "Ga", "Pd", "Pd", "Pd", "Pd", "Pd", "Pd", "Ga", "Ga", "Ga", "Ga", "Pd", "Pd", "Pd", "Pd", "Pd", "Pd", "Pd", "Pd", "Ga", "Ga", "Ga", "Ga", "Pd", "Pd", "Pd", "Pd", "Pd", "Pd", "Pd", "Pd", "Ga", "Ga", "Ga", "Ga", "Pd", "Pd", "Pd", "Pd", "Pd", "Pd", "Pd", "Pd", "Ga", "Ga"], "cartesian_positions_angstrom": [[-6.028, 0.767, -13.804], [-6.035, -3.495, -13.805], [-1.032, 0.8, -13.78], [-1.032, 5.103, -13.757], [-3.674, 5.143, -12.934], [-3.649, 0.731, -12.904], [-7.072, 2.96, -12.669], [-7.056, -1.369, -12.372], [-4.656, 2.956, -12.035], [-2.206, 2.956, -11.891], [-2.159, 7.217, -11.878], [-4.645, -1.38, -11.695], [-5.883, 0.882, -11.217], [-5.891, 5.033, -11.203], [-1.096, 0.727, -11.159], [-0.966, 5.149, -11.098], [-7.321, -1.46, -9.789], [-4.973, 2.829, -9.449], [-2.513, -1.451, -9.443], [-0.844, 1.307, -9.285], [-0.873, 4.378, -9.275], [-3.218, 2.774, -8.996], [-5.806, 4.381, -8.96], [-5.705, -1.524, -8.956], [-5.934, 1.354, -8.928], [-3.421, 5.683, -8.927], [-3.321, 0.098, -8.904], [-0.749, 7.088, -8.888], [-2.476, 4.281, -8.113], [-0.013, -0.003, -8.068], [-4.993, -0.043, -8.027], [-2.56, 1.422, -7.696], [-4.962, 5.732, -7.7], [-7.462, 1.478, -7.63], [-1.691, 2.95, -6.857], [-6.712, -3.003, -6.776], [-1.535, 0.037, -6.76], [-6.551, 0.009, -6.751], [-1.702, 5.601, -6.747], [-4.007, 4.303, -6.724], [-4.233, 1.315, -6.702], [-6.707, 2.995, -6.701], [-4.239, -1.351, -6.696], [-0.006, 2.866, -5.921], [-2.487, -1.44, -5.904], [-4.975, 2.88, -5.877], [-4.979, -0.007, -5.27], [-7.468, -4.313, -5.294], [-2.499, 4.328, -5.305], [-3.24, -0.132, -4.481], [-0.757, 1.568, -4.502], [-3.457, 2.879, -4.491], [-5.738, 4.188, -4.477], [-3.242, 5.888, -4.483], [-5.972, -1.442, -4.489], [-0.767, 4.181, -4.5], [-5.738, 1.563, -4.472], [-0.981, 7.195, -4.502], [-2.492, 1.439, -3.657], [-4.984, -2.878, -3.657], [0.0, 5.755, -3.657], [0.0, 2.878, -3.064], [-2.492, -1.439, -3.064], [-4.984, 2.878, -3.064], [-6.72, 0.128, -2.24], [-1.736, 2.75, -2.24], [-6.498, -2.878, -2.24], [-1.736, 0.128, -2.24], [-4.228, -1.567, -2.24], [-1.513, 5.755, -2.24], [-4.228, 4.445, -2.24], [-6.72, 2.75, -2.24], [-4.005, 1.439, -2.24], [-4.984, 0.0, -1.417], [-7.476, -4.316, -1.417], [-2.492, 4.316, -1.417], [-2.492, 1.439, -0.823], [-4.984, 5.755, -0.823], [-7.476, 1.439, -0.823], [-0.757, 1.311, 0.0], [-5.741, -1.311, 0.0], [-0.979, 4.316, 0.0], [-3.249, 5.627, 0.0], [-0.757, 7.322, 0.0], [-3.471, 0.0, 0.0], [-5.741, 1.311, 0.0], [-3.249, 3.006, 0.0], [-5.963, 4.316, 0.0], [0.0, 2.878, 0.823], [-2.492, -1.439, 0.823], [-4.984, 2.878, 0.823], [-4.984, 0.0, 1.417], [-7.476, -4.316, 1.417], [-2.492, 4.316, 1.417], [-4.228, 1.567, 2.24], [-6.72, -0.128, 2.24], [-4.005, -1.439, 2.24], [-6.72, -2.75, 2.24], [-1.736, -0.128, 2.24], [-6.498, 2.878, 2.24], [-1.736, 5.884, 2.24], [-4.228, 4.188, 2.24], [-1.513, 2.878, 2.24], [-2.492, 1.439, 3.064], [-4.984, -2.878, 3.064], [0.0, 5.755, 3.064], [0.0, 2.878, 3.657], [-2.492, -1.439, 3.657], [-4.984, 2.878, 3.657], [-5.745, -1.569, 4.493], [-3.246, 0.128, 4.492], [-5.964, 1.442, 4.496], [-0.755, 7.067, 4.493], [-5.742, 4.446, 4.492], [-0.978, 1.44, 4.49], [-3.252, 2.748, 4.488], [-0.748, 4.446, 4.489], [-3.473, 5.757, 4.487], [-4.985, -0.002, 5.301], [-7.477, -4.314, 5.31], [-2.488, 4.318, 5.285], [-2.495, 1.436, 5.902], [-4.992, -2.88, 5.903], [0.008, 5.765, 5.909], [-1.737, 5.633, 6.713], [-1.739, 3.006, 6.716], [-4.237, -1.308, 6.722], [-4.234, 1.306, 6.729], [-1.502, 0.004, 6.736], [-4.019, 4.316, 6.732], [-6.707, 3.02, 6.75], [-6.722, -3.007, 6.751], [-6.494, 0.0, 6.748], [-2.498, -1.433, 7.511], [-0.012, 2.877, 7.535], [-4.974, 2.868, 7.55], [-2.502, 4.317, 8.109], [-4.99, 0.001, 8.145], [-7.47, -4.302, 8.168], [-3.237, -0.086, 8.939], [-0.77, 4.198, 8.942], [-3.241, 5.882, 8.946], [-3.468, 2.894, 8.966], [-0.921, 7.186, 8.995], [-5.771, 1.597, 8.994], [-5.94, -1.475, 9.006], [-0.767, 1.569, 9.021], [-5.784, 4.248, 9.105], [-0.013, 5.716, 9.869], [-2.515, 1.465, 9.943], [-4.913, 5.776, 9.939], [-2.482, -1.392, 10.269], [-7.464, -1.433, 10.31], [-5.0, 2.916, 10.357], [-6.727, 0.109, 11.131], [-4.153, -1.536, 11.151], [-4.053, 1.515, 11.172], [-1.537, 5.845, 11.172], [-1.769, 0.088, 11.198], [-1.669, 2.816, 11.207], [-4.26, 4.423, 11.244], [-6.599, 2.821, 11.525], [-6.633, -2.742, 11.529], [-4.961, 0.015, 11.68], [-2.502, 4.372, 11.684], [-0.154, 0.024, 12.029], [-6.506, 2.048, 13.338], [-6.368, -2.16, 13.392], [-1.582, 2.159, 13.443], [-1.592, 6.306, 13.455], [-2.828, -0.06, 13.939], [-5.314, -0.017, 14.114], [-5.266, 4.244, 14.121], [-2.815, 4.235, 14.272], [-0.42, -0.074, 14.616], [-0.401, 4.231, 14.909], [-3.827, -2.171, 15.144], [-3.803, 2.055, 15.174], [-6.442, 2.087, 15.993], [-6.443, -2.244, 16.015], [-1.438, 2.057, 16.043], [-1.445, 6.426, 16.042], [-5.182, -0.076, 16.747], [-5.174, 4.234, 16.635], [-2.691, -0.076, 16.751], [-2.674, 4.246, 16.814], [-0.055, 8.548, 17.53], [-0.033, 4.243, 17.627], [-4.314, 2.094, 17.908], [-4.309, -2.25, 17.892], [-1.64, 2.077, 18.636], [-1.641, 6.392, 18.636], [-6.642, -2.246, 18.815], [-6.645, 2.088, 18.838], [-2.895, -0.076, 19.329], [-2.895, 4.231, 19.396], [-5.371, -0.08, 19.536], [-5.382, 4.237, 19.511], [-0.577, -0.078, 20.282], [-0.573, 4.226, 20.316], [-3.745, 2.071, 20.632], [-3.749, 6.397, 20.596], [-6.425, -2.245, 21.376], [-6.415, 2.071, 21.4], [-1.423, 2.069, 21.581], [-1.423, 6.395, 21.513], [-5.153, -0.077, 22.095], [-5.151, 4.221, 22.071], [-2.68, -0.086, 22.276], [-2.68, 4.232, 22.276], [-0.006, 8.532, 23.003], [-0.012, 4.244, 23.019], [-4.264, 2.078, 23.384], [-4.287, -2.251, 23.286], [-1.627, 2.072, 24.159], [-1.644, 6.381, 24.098], [-6.613, -2.248, 24.166], [-6.621, 2.076, 24.272]]}, "structure_relaxed_in_r2scan": {"lattice_angstrom": [[0.0, 8.633, 0.0], [-7.476, -4.317, 0.0], [3.155, 3.42, 38.68]], "species": ["Ga", "Ga", "Pd", "Pd", "Pd", "Pd", "Pd", "Pd", "Ga", "Pd", "Pd", "Ga", "Pd", "Pd", "Ga", "Ga", "Ga", "Ga", "Ga", "O", "O", "O", "O", "O", "O", "O", "O", "O", "Ga", "Ga", "Ga", "Ga", "Ga", "Ga", "O", "O", "O", "O", "O", "O", "O", "O", "O", "Ga", "Ga", "Ga", "Ga", "Ga", "Ga", "O", "O", "O", "O", "O", "O", "O", "O", "O", "Ga", "Ga", "Ga", "Ga", "Ga", "Ga", "O", "O", "O", "O", "O", "O", "O", "O", "O", "Ga", "Ga", "Ga", "Ga", "Ga", "Ga", "O", "O", "O", "O", "O", "O", "O", "O", "O", "Ga", "Ga", "Ga", "Ga", "Ga", "Ga", "O", "O", "O", "O", "O", "O", "O", "O", "O", "Ga", "Ga", "Ga", "Ga", "Ga", "Ga", "O", "O", "O", "O", "O", "O", "O", "O", "O", "Ga", "Ga", "Ga", "Ga", "Ga", "Ga", "O", "O", "O", "O", "O", "O", "O", "O", "O", "Ga", "Ga", "Ga", "Ga", "Ga", "Ga", "O", "O", "O", "O", "O", "O", "O", "O", "O", "Ga", "Ga", "Ga", "Ga", "Ga", "Ga", "O", "O", "O", "O", "O", "O", "O", "O", "O", "Ga", "Ga", "Ga", "Ga", "Ga", "Pd", "Pd", "Ga", "Pd", "Pd", "Ga", "Pd", "Pd", "Pd", "Pd", "Pd", "Pd", "Ga", "Ga", "Ga", "Ga", "Pd", "Pd", "Pd", "Pd", "Pd", "Pd", "Pd", "Pd", "Ga", "Ga", "Ga", "Ga", "Pd", "Pd", "Pd", "Pd", "Pd", "Pd", "Pd", "Pd", "Ga", "Ga", "Ga", "Ga", "Pd", "Pd", "Pd", "Pd", "Pd", "Pd", "Pd", "Pd", "Ga", "Ga"], "cartesian_positions_angstrom": [[-6.049, 0.768, -13.812], [-6.056, -3.497, -13.804], [-1.053, 0.813, -13.752], [-1.051, 5.105, -13.729], [-3.683, 5.122, -12.917], [-3.668, 0.72, -12.884], [-7.092, 2.958, -12.664], [-7.058, -1.373, -12.354], [-4.678, 2.943, -12.024], [-2.226, 2.933, -11.909], [-2.181, 7.21, -11.867], [-4.661, -1.397, -11.7], [-5.912, 0.871, -11.213], [-5.9, 5.02, -11.195], [-1.104, 0.728, -11.157], [-1.009, 5.11, -11.109], [-7.324, -1.456, -9.781], [-4.97, 2.827, -9.438], [-2.516, -1.455, -9.433], [-0.848, 1.301, -9.269], [-0.872, 4.392, -9.25], [-3.223, 2.775, -8.951], [-5.799, 4.377, -8.932], [-5.724, -1.518, -8.903], [-5.928, 1.36, -8.901], [-3.414, 5.686, -8.887], [-3.317, 0.091, -8.873], [-0.76, 7.1, -8.855], [-2.469, 4.281, -8.095], [-0.011, 0.003, -8.055], [-4.994, -0.041, -8.007], [-2.556, 1.419, -7.686], [-4.963, 5.736, -7.69], [-7.465, 1.481, -7.632], [-1.688, 2.948, -6.832], [-6.71, -3.006, -6.751], [-1.533, 0.042, -6.733], [-6.555, 0.02, -6.727], [-1.696, 5.597, -6.72], [-4.009, 4.31, -6.699], [-4.227, 1.312, -6.68], [-6.709, 2.996, -6.683], [-4.242, -1.352, -6.667], [-0.002, 2.868, -5.914], [-2.484, -1.441, -5.902], [-4.976, 2.88, -5.874], [-4.976, -0.005, -5.265], [-7.469, -4.314, -5.291], [-2.5, 4.33, -5.3], [-3.241, -0.13, -4.468], [-0.755, 1.568, -4.489], [-3.456, 2.88, -4.481], [-5.741, 4.19, -4.467], [-3.242, 5.887, -4.471], [-5.971, -1.44, -4.477], [-0.767, 4.181, -4.488], [-5.737, 1.561, -4.46], [-0.98, 7.196, -4.489], [-2.492, 1.439, -3.657], [-4.984, -2.878, -3.657], [0.0, 5.755, -3.657], [0.0, 2.878, -3.064], [-2.492, -1.439, -3.064], [-4.984, 2.878, -3.064], [-6.72, 0.128, -2.24], [-1.736, 2.75, -2.24], [-6.498, -2.878, -2.24], [-1.736, 0.128, -2.24], [-4.228, -1.567, -2.24], [-1.513, 5.755, -2.24], [-4.228, 4.445, -2.24], [-6.72, 2.75, -2.24], [-4.005, 1.439, -2.24], [-4.984, 0.0, -1.417], [-7.476, -4.316, -1.417], [-2.492, 4.316, -1.417], [-2.492, 1.439, -0.823], [-4.984, 5.755, -0.823], [-7.476, 1.439, -0.823], [-0.757, 1.311, 0.0], [-5.741, -1.311, 0.0], [-0.979, 4.316, 0.0], [-3.249, 5.627, 0.0], [-0.757, 7.322, 0.0], [-3.471, 0.0, 0.0], [-5.741, 1.311, 0.0], [-3.249, 3.006, 0.0], [-5.963, 4.316, 0.0], [0.0, 2.878, 0.823], [-2.492, -1.439, 0.823], [-4.984, 2.878, 0.823], [-4.984, 0.0, 1.417], [-7.476, -4.316, 1.417], [-2.492, 4.316, 1.417], [-4.228, 1.567, 2.24], [-6.72, -0.128, 2.24], [-4.005, -1.439, 2.24], [-6.72, -2.75, 2.24], [-1.736, -0.128, 2.24], [-6.498, 2.878, 2.24], [-1.736, 5.884, 2.24], [-4.228, 4.188, 2.24], [-1.513, 2.878, 2.24], [-2.492, 1.439, 3.064], [-4.984, -2.878, 3.064], [0.0, 5.755, 3.064], [0.0, 2.878, 3.657], [-2.492, -1.439, 3.657], [-4.984, 2.878, 3.657], [-5.745, -1.567, 4.48], [-3.248, 0.127, 4.48], [-5.963, 1.44, 4.483], [-0.754, 7.07, 4.481], [-5.743, 4.446, 4.481], [-0.978, 1.44, 4.479], [-3.25, 2.752, 4.475], [-0.752, 4.445, 4.477], [-3.473, 5.755, 4.474], [-4.986, -0.002, 5.303], [-7.478, -4.314, 5.308], [-2.489, 4.319, 5.287], [-2.497, 1.438, 5.898], [-4.991, -2.879, 5.899], [0.009, 5.765, 5.904], [-1.735, 5.634, 6.698], [-1.736, 3.006, 6.7], [-4.238, -1.308, 6.706], [-4.236, 1.307, 6.71], [-1.509, 0.001, 6.717], [-4.023, 4.315, 6.718], [-6.705, 3.02, 6.731], [-6.723, -3.007, 6.731], [-6.498, 0.001, 6.732], [-2.502, -1.436, 7.502], [-0.012, 2.877, 7.53], [-4.973, 2.866, 7.543], [-2.501, 4.316, 8.107], [-4.993, 0.004, 8.144], [-7.477, -4.305, 8.158], [-3.233, -0.085, 8.905], [-0.766, 4.201, 8.919], [-3.249, 5.883, 8.918], [-3.468, 2.89, 8.941], [-0.924, 7.177, 8.968], [-5.783, 1.598, 8.96], [-5.946, -1.477, 8.974], [-0.769, 1.568, 8.992], [-5.788, 4.249, 9.072], [-0.014, 5.715, 9.873], [-2.516, 1.46, 9.932], [-4.922, 5.779, 9.927], [-2.484, -1.395, 10.247], [-7.468, -1.44, 10.296], [-5.01, 2.916, 10.337], [-6.717, 0.097, 11.094], [-4.16, -1.527, 11.114], [-4.064, 1.511, 11.128], [-1.55, 5.837, 11.141], [-1.752, 0.082, 11.143], [-1.679, 2.818, 11.175], [-4.253, 4.422, 11.192], [-6.605, 2.804, 11.494], [-6.628, -2.737, 11.509], [-4.962, 0.018, 11.677], [-2.507, 4.37, 11.682], [-0.154, 0.02, 12.027], [-6.467, 2.087, 13.355], [-6.37, -2.163, 13.4], [-1.574, 2.175, 13.44], [-1.566, 6.323, 13.455], [-2.814, -0.04, 13.943], [-5.294, -0.013, 14.111], [-5.249, 4.266, 14.148], [-2.798, 4.252, 14.268], [-0.418, -0.067, 14.6], [-0.383, 4.238, 14.906], [-3.808, -2.157, 15.126], [-3.794, 2.076, 15.159], [-6.424, 2.09, 15.975], [-6.422, -2.248, 15.995], [-1.42, 2.061, 16.046], [-1.426, 6.429, 16.053], [-5.189, -0.07, 16.752], [-5.179, 4.233, 16.662], [-2.69, -0.069, 16.732], [-2.678, 4.256, 16.804], [-0.05, 8.54, 17.54], [-0.026, 4.235, 17.638], [-4.329, 2.086, 17.904], [-4.317, -2.238, 17.883], [-1.644, 2.08, 18.615], [-1.647, 6.388, 18.628], [-6.651, -2.249, 18.828], [-6.652, 2.089, 18.863], [-2.898, -0.072, 19.299], [-2.899, 4.223, 19.38], [-5.371, -0.081, 19.543], [-5.383, 4.242, 19.508], [-0.602, -0.081, 20.295], [-0.592, 4.222, 20.329], [-3.716, 2.067, 20.627], [-3.726, 6.398, 20.593], [-6.423, -2.25, 21.378], [-6.411, 2.061, 21.413], [-1.419, 2.059, 21.622], [-1.419, 6.397, 21.542], [-5.143, -0.082, 22.092], [-5.142, 4.214, 22.057], [-2.674, -0.094, 22.307], [-2.671, 4.232, 22.294], [0.012, 8.533, 23.017], [-0.001, 4.224, 23.038], [-4.269, 2.078, 23.382], [-4.294, -2.25, 23.284], [-1.629, 2.054, 24.188], [-1.641, 6.361, 24.117], [-6.606, -2.261, 24.171], [-6.617, 2.069, 24.257]]}}], "notes_on_the_results": {"notes": ["the search could add or remove atoms at the chemical potentials given, as if from a reservoir, and the interface energy includes what that gained; had the two crystals been their only source, with pure elements left over, the same cells would give 1.88 J/m², or less if those elements reacted in turn"]}, "run_times": ["structure search with the learned potential PET-MAD (218 atoms): 1,365 s on 16 vCPUs (AMD EPYC).", "r²SCAN relaxation in our DFT code (218 atoms): 556 s on 16 vCPUs (AMD EPYC).", "r²SCAN single point in our DFT code (218 atoms): 419 s on 60 vCPUs (Intel Xeon)."]}